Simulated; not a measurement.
{"property": "binding energies and charge levels of a defect pair", "host": "crystalline InGaZnO₄, with Ga and Zn ordered in rows", "formula": "InGaZnO4", "space_group": "P2/m", "defect": "Li on a site of Zn next to an interstitial F", "symbol": "Li_Zn–F_i", "method": "The defects' values and the gaps are calculated by DFT, and not measured. The main ones are the hybrid HSE06's, with PBE0's and r²SCAN's beside them where those were obtained. The program is the DFT code, a plane-wave PAW code, at 420 eV, with one mean-value k-point in each supercell. In every functional the cell is held at r²SCAN's lattice, and the host's sites and the distances between them are r²SCAN's. At each charge r²SCAN relaxed many starts in the small cell (sites, bonds made or broken, spins and random moves), and the best of those in the main cell. HSE06 then relaxed the best few at the charges that might be stable, with further starts where a carrier might settle on one atom. PBE0, whose gap is wider, relaxed HSE06's lowest states again. Charged cells have Kumagai and Oba's correction (Phys. Rev. B 89, 195205), by our own code, with the static permittivity. Band edges are the perfect crystal's in the same functional, a hybrid's from a coarse mesh plus r²SCAN's change to a fine one, and they aren't shifted to the measured gap. As a check of the size, r²SCAN's lowest structures were relaxed again in the large cell. There is no spin–orbit coupling, dispersion term or vibrational energy. Each run's spin is collinear and fixed. Open shells with no net spin were tried only on dangling bonds in a covalent crystal, or where some moments had turned over by themselves. Holes on separate anions were mostly tried only with parallel spins, so their net spin is undecided.", "known_error": "Against 60 measured levels of pairs, most of them in Si and none a deep one in an oxide, this method's HSE06 missed by 0.09 eV on average and by at most 0.42, so close levels or spins may be in the wrong order, and 14 of the 60 came out metastable or at or beyond a band's edge. Against 18 measured binding energies HSE06 missed by 0.21 eV on average and by at most 0.74, nearly always binding too strongly. Other functionals' values weren't checked against measurements. Levels in wide-gap oxides and nitrides are probably less sure, since they move with the share of exact exchange. The large cell moved about 95% of r²SCAN's levels and bindings by 0.09 eV or less, though it tends to move a layered host's further. Searching 61 defects again, with three times the random moves, found a lower state in HSE06 for 5 of them, by 0.2 to 0.5 eV, and at 7 of 183 stable charges.", "definitions": "The two parts are nearest neighbours of their kinds of site, and an interstitial lies beside its partner or on an atom beside it. A binding energy is the separate parts' energy less the pair's, so it's positive where they attract. At a fixed charge the parts share it in the cheapest way that their counted states allow, which may leave a hole (h⁺) or an electron (e⁻) to the crystal. At a given Fermi level each has its own stable charge, and electrons come and go at that level. A neutral defect is the lowest of its neutral state and its charged ones with their carriers given to the crystal, at the band's edge or self-trapped. Each charge has the lowest sites, shape and spin that were found for it, so a level may join states on unlike sites. Levels are thermodynamic. Stable charges, structures and unlabelled values are HSE06's. A level at or just beyond an edge is of a localised state, and may lie inside the real gap, above all where HSE06's is too narrow. Another functional's values are for the same charges, from its own valence band, and may lie outside its own gap. They're left out where no such state was obtained in it, or its lowest isn't counted. A state isn't counted if a carrier has over 30% of its weight spread on the far half of the atoms, so shallow, hydrogen-like levels are missing, and such a donor or acceptor shows as charged across the gap. Nor is one in which the host breaks down at an extreme charge, by joining its anions with more holes than the parts bring or by further atoms leaving their sites, though most that have a milder charge's shape do count, as do most pairs with v_O at +2. Such states weren't searched in full. A state's energy is its cell's less the perfect cell's, with its electrons exchanged at the valence band's top and no reservoir for its atoms. Its nearest atoms are in Å from its middle. An atom's moment is the spin in its share of the cell, which can be a neighbour's dangling bond's. A small v is a vacancy.", "notes_with_values_in_HSE06_unless_they_name_another_method": ["Some of these results are doubtful; see the notes after them."], "band_gap_eV": {"HSE06": 2.98, "PBE0": 3.68, "r2SCAN": 1.78}, "binding_energies": {"at_fixed_charge": [{"reaction": "Li_Zn(+1) + F_i(+1) → Li_Zn–F_i(+2)", "binding_eV": {"HSE06": 0.35, "PBE0": 0.35}}, {"reaction": "Li_Zn(0) + F_i(+1) → Li_Zn–F_i(+1)", "binding_eV": {"HSE06": 0.47, "PBE0": 0.46}}, {"reaction": "Li_Zn(0) + F_i(0) → Li_Zn–F_i(0)", "binding_eV": {"HSE06": 0.64, "PBE0": 0.64, "r2SCAN": 0.34}}, {"reaction": "Li_Zn(-1) + F_i(0) → Li_Zn–F_i(-1)", "binding_eV": {"HSE06": 0.29, "PBE0": 0.29, "r2SCAN": 0.21, "r2SCAN_in_the_large_cell": 0.21}}, {"reaction": "Li_Zn(-1) + F_i(-1) → Li_Zn–F_i(-2)", "binding_eV": {"HSE06": -0.3, "PBE0": -0.29, "r2SCAN": -0.31, "r2SCAN_in_the_large_cell": -0.31}}], "by_fermi_level_in_HSE06": [{"fermi_level": "the valence band's top", "reaction": "Li_Zn(+1) + F_i(+2) + e⁻ → Li_Zn–F_i(+2)", "binding_eV": {"HSE06": 0.32}}, {"fermi_level": "mid-gap", "reaction": "Li_Zn(-1) + F_i(-1) → Li_Zn–F_i(-2)", "binding_eV": {"HSE06": -0.29}}, {"fermi_level": "the conduction band's bottom", "reaction": "Li_Zn(-1) + F_i(-1) → Li_Zn–F_i(-2)", "binding_eV": {"HSE06": -0.3}}], "between_neutral_defects_in_HSE06": {"binding_eV": {"HSE06": 0.64}, "with_their_carriers_in_the_crystal": []}}, "stable_charges_in_HSE06": [2, 1, 0, -1, -2], "charge_transition_levels": [{"transition": "(+2/+1)", "above_valence_band_eV": {"HSE06": 0.07, "PBE0": 0.46}, "below_conduction_band_in_HSE06_eV": 2.91}, {"transition": "(+1/0)", "above_valence_band_eV": {"HSE06": 0.25, "PBE0": 0.63}, "below_conduction_band_in_HSE06_eV": 2.73}, {"transition": "(0/-1)", "above_valence_band_eV": {"HSE06": 0.94, "PBE0": 1.33, "r2SCAN": 0.23, "r2SCAN_in_the_large_cell": 0.24}, "below_conduction_band_in_HSE06_eV": 2.04}, {"transition": "(-1/-2)", "above_valence_band_eV": {"HSE06": 1.49, "PBE0": 1.87, "r2SCAN": 0.73, "r2SCAN_in_the_large_cell": 0.72}, "below_conduction_band_in_HSE06_eV": 1.49}], "parts_alone": {"Li_Zn": {"stable_charges_in_HSE06": [1, 0, -1], "charge_transition_levels": [{"transition": "(+1/0)", "above_valence_band_eV": {"HSE06": 0.19, "PBE0": 0.57}, "below_conduction_band_in_HSE06_eV": 2.79}, {"transition": "(0/-1)", "above_valence_band_eV": {"HSE06": 0.6, "PBE0": 0.98, "r2SCAN": 0.1}, "below_conduction_band_in_HSE06_eV": 2.39}]}, "F_i": {"stable_charges_in_HSE06": [2, 1, 0, -1], "charge_transition_levels": [{"transition": "(+2/+1)", "above_valence_band_eV": {"HSE06": 0.04, "PBE0": 0.41, "r2SCAN": -0.39}, "below_conduction_band_in_HSE06_eV": 2.95}, {"transition": "(+1/0)", "above_valence_band_eV": {"HSE06": 0.42, "PBE0": 0.8, "r2SCAN": -0.15}, "below_conduction_band_in_HSE06_eV": 2.56}, {"transition": "(0/-1)", "above_valence_band_eV": {"HSE06": 0.9, "PBE0": 1.29, "r2SCAN": 0.2, "r2SCAN_in_the_large_cell": 0.2}, "below_conduction_band_in_HSE06_eV": 2.08}]}}, "states": [{"method": "HSE06", "charge": 2, "stable_for_fermi_levels_eV": [0.0, 0.07], "net_spin_μB": 4, "structure": "One F lies between the sites, with 1 Li at 1.81 Å, 1 Ga at 1.91 Å, 1 Zn at 1.99 Å and 3 O at 2.32 to 2.41 Å. One Li lies on a 5-fold site of Zn, with 1 F at 1.81 Å and 5 O at 1.97 to 2.37 Å. Those two atoms are 1.81 Å apart. Its largest moments, in μB, are 0.83 on O, 0.65 on O, 0.60 on O, 0.48 on O, 0.48 on O and 0.32 on O.", "energy_eV": {"HSE06": 2310.071}, "of_which_Kumagai_Oba_correction_eV": 0.432, "nearest_atoms": ["F -0.06 -0.90 0.02", "Li 0.06 0.90 -0.02", "Ga -1.69 -1.91 0.06", "O 0.08 2.88 0.03", "Zn 1.69 -1.85 -0.01", "O -0.06 0.97 -2.03", "O 2.03 0.20 0.53", "O 0.04 1.03 2.22", "O -2.12 0.08 0.39", "O -0.11 -3.26 0.35", "O -1.69 -1.94 -1.88", "O 1.59 -1.93 -1.99", "O -1.69 -1.93 2.10", "O 1.68 -1.86 2.21", "O 3.23 0.92 2.31", "O -3.38 0.90 2.21", "O -0.08 -4.78 2.17"], "next_state_found": {"method": "HSE06", "higher_by_eV": {"HSE06": 0.31}, "net_spin_μB": 4, "structure": "One F lies between the sites, with 1 Li at 1.87 Å, 1 Ga at 1.92 Å, 1 Zn at 1.99 Å and 3 O at 2.30 to 2.41 Å. One Li lies on a 5-fold site of Zn, with 1 F at 1.87 Å and 5 O at 1.96 to 2.36 Å. Those two atoms are 1.87 Å apart. Its largest moments, in μB, are 0.69 on O, 0.55 on O, 0.49 on O, 0.47 on O, 0.38 on O and 0.34 on O."}}, {"method": "HSE06", "charge": 1, "stable_for_fermi_levels_eV": [0.07, 0.25], "net_spin_μB": 3, "structure": "One F lies between the sites, with 1 Li at 1.87 Å, 1 Ga at 1.92 Å, 1 Zn at 2.00 Å and 3 O at 2.31 to 2.41 Å. One Li lies on a 5-fold site of Zn, with 1 F at 1.87 Å and 5 O at 1.94 to 2.41 Å. Those two atoms are 1.87 Å apart. Its largest moments, in μB, are 0.64 on O, 0.61 on O, 0.48 on O, 0.48 on O, 0.31 on O and 0.29 on O.", "energy_eV": {"HSE06": 2310.143}, "of_which_Kumagai_Oba_correction_eV": 0.086, "nearest_atoms": ["F -0.06 -0.93 0.03", "Li 0.06 0.93 -0.03", "Ga -1.68 -1.95 0.07", "O 0.06 2.84 0.34", "Zn 1.69 -1.89 0.01", "O -0.05 0.89 -2.03", "O 2.05 0.13 0.54", "O -2.13 0.02 0.41", "O 0.05 0.92 2.30", "O -0.11 -3.30 0.34", "O -1.68 -1.98 -1.86", "O 1.60 -1.98 -1.98", "O -1.69 -1.99 2.11", "O 1.69 -1.93 2.22", "O 3.24 0.86 2.32", "O -3.37 0.85 2.23", "O -0.08 -4.83 2.18"], "next_state_found": {"method": "HSE06", "higher_by_eV": {"HSE06": 0.43}, "net_spin_μB": 3, "structure": "One F lies between the sites, with 1 Li at 1.85 Å, 2 Ga at 2.02 Å and 4 O at 2.24 to 2.61 Å. One Li lies on a 5-fold site of Zn, with 1 F at 1.85 Å and 5 O at 1.91 to 2.40 Å. Those two atoms are 1.85 Å apart. Its largest moments, in μB, are 0.74 on O, 0.73 on O, 0.36 on O and 0.10 on F."}}, {"method": "HSE06", "charge": 0, "stable_for_fermi_levels_eV": [0.25, 0.94], "net_spin_μB": 2, "structure": "One F lies between the sites, with 1 Li at 1.80 Å, 1 Ga at 1.94 Å, 1 Zn at 2.03 Å and 3 O at 2.27 to 2.39 Å. One Li lies on a 5-fold site of Zn, with 1 F at 1.80 Å and 5 O at 1.91 to 2.48 Å. Those two atoms are 1.80 Å apart. Its largest moments, in μB, are 0.70 on O, 0.55 on O, 0.41 on O and 0.23 on O.", "energy_eV": {"HSE06": 2310.394}, "of_which_Kumagai_Oba_correction_eV": 0, "nearest_atoms": ["F -0.81 0.38 0.02", "Li 0.81 -0.38 -0.02", "O 2.42 -1.34 0.39", "Ga -2.61 -0.33 0.09", "O 0.68 -0.46 -2.00", "Zn -1.02 2.40 0.03", "O 1.03 1.76 0.58", "O -1.17 -1.81 0.45", "O 0.75 -0.38 2.34", "O -2.87 1.56 0.29", "O -2.62 -0.46 -1.85", "O -0.97 2.42 -1.98", "O -2.65 -0.41 2.17", "O 2.27 2.42 2.34", "O -1.04 -3.32 2.24"], "next_state_found": {"method": "HSE06", "higher_by_eV": {"HSE06": 0.19}, "net_spin_μB": 2, "structure": "One F lies between the sites, with 1 Li at 1.82 Å, 2 Ga at 2.04 Å and 4 O at 2.21 to 2.57 Å. One Li lies on a 5-fold site of Zn, with 1 F at 1.82 Å and 5 O at 1.90 to 2.42 Å. Those two atoms are 1.82 Å apart. Its largest moments, in μB, are 0.78 on O, 0.76 on O and 0.12 on F."}}, {"method": "HSE06", "charge": -1, "stable_for_fermi_levels_eV": [0.94, 1.49], "net_spin_μB": 1, "structure": "One F lies between the sites, with 1 Li at 1.80 Å, 1 Ga at 1.87 Å, 1 Zn at 2.13 Å and 3 O at 2.19 to 2.40 Å. One Li lies on a 5-fold site of Zn, with 1 F at 1.80 Å and 4 O at 1.96 to 2.39 Å. Those two atoms are 1.80 Å apart. Its largest moments, in μB, are 0.70 on O and 0.22 on O.", "energy_eV": {"HSE06": 2311.337}, "of_which_Kumagai_Oba_correction_eV": 0.179, "nearest_atoms": ["F -0.87 0.23 -0.03", "Li 0.87 -0.23 0.03", "Ga -2.64 -0.33 0.16", "O 2.45 -1.31 0.46", "O 0.73 -0.45 -1.95", "O 0.92 1.70 0.52", "Zn -0.91 2.36 0.08", "O -1.19 -1.84 0.60", "O 0.80 -0.34 2.42", "O -2.82 1.58 0.36", "O -2.64 -0.45 -1.80", "O -0.97 2.44 -1.93", "O -2.64 -0.39 2.25", "O -1.01 -3.33 2.36"], "next_state_found": {"method": "HSE06", "higher_by_eV": {"HSE06": 0.02}, "net_spin_μB": 1, "structure": "One Li lies on a 5-fold site of Zn, with 1 F at 1.79 Å and 4 O at 1.97 to 2.48 Å. One F lies between the sites, with 1 Li at 1.79 Å, 1 Zn at 1.93 Å, 1 Ga at 2.02 Å and 3 O at 2.28 to 2.38 Å. Those two atoms are 1.79 Å apart. Its largest moments, in μB, are 0.60 on O and 0.35 on O."}}, {"method": "HSE06", "charge": -2, "stable_for_fermi_levels_eV": [1.49, 2.98], "net_spin_μB": 0, "structure": "One Li lies on a 5-fold site of Zn, with 1 F at 1.83 Å and 5 O at 2.01 to 2.44 Å. One F lies between the sites, with 1 Li at 1.83 Å, 1 Ga at 1.92 Å, 1 Zn at 2.00 Å and 5 O at 2.33 to 2.47 Å. Those two atoms are 1.83 Å apart.", "energy_eV": {"HSE06": 2312.828}, "of_which_Kumagai_Oba_correction_eV": 0.628, "nearest_atoms": ["Li 0.03 0.88 0.24", "F -0.03 -0.88 -0.24", "Ga -1.59 -1.85 0.32", "Zn 1.62 -1.87 0.30", "O -0.04 1.03 -1.77", "O 0.08 2.89 0.69", "O 1.91 0.08 0.77", "O -2.00 -0.03 0.69", "O -0.09 -3.09 0.64", "O 0.09 0.98 2.67", "O -1.75 -1.98 -1.64", "O 1.68 -1.98 -1.73"], "next_state_found": {"method": "HSE06", "higher_by_eV": {"HSE06": 0.16}, "net_spin_μB": 0, "structure": "One Li lies on a 5-fold site of Zn, with 1 F at 1.85 Å and 5 O at 2.04 to 2.42 Å. One F lies between the sites, with 1 Li at 1.85 Å, 2 Ga at 2.00 to 2.01 Å and 6 O at 2.38 to 2.40 Å. Those two atoms are 1.85 Å apart."}}], "search": {"charges_tried": [-4, -3, -2, -1, 0, 1, 2], "r2SCAN_relaxations_in_the_small_cell": 473, "r2SCAN_relaxations_in_the_main_cell": 43, "HSE06_relaxations": 35}, "host_crystal": {"lattice": "relaxed in r²SCAN", "primitive_cell_Å": ["6.6339 0.0247 0.0277", "-1.6478 2.8541 0.0000", "1.6985 0.9806 8.6079"], "atoms_Å": ["Ga 1.6543 2.8578 0.0470", "In 1.6927 2.8800 5.5759", "Ga 0.0327 1.9216 2.4968", "O 1.6350 2.8467 2.2002", "O 0.0520 1.9327 0.3436", "O 6.6606 1.9428 4.4664", "O 5.0066 0.9878 6.7130", "Zn 1.6929 0.9774 8.5639", "In 5.0097 2.8923 5.5897", "Zn 3.3403 1.9285 2.5878", "O 5.0529 2.9173 2.3209", "O 3.2680 1.8868 0.2505", "O 3.3670 1.9440 4.5695", "O 1.6662 0.9620 6.5822"], "static_permittivity_in_r2SCAN_xx_yy_zz": [9.2, 9.1, 17.2], "supercells": {"small": {"atoms": 84, "nearest_image_Å": 9.9}, "main": {"atoms": 168, "nearest_image_Å": 13.2, "matrix": [[-2, -3, 1], [0, 3, -1], [-1, -3, -1]], "k_point": [0.147, 0.187, -0.292]}, "large": {"atoms": 336, "nearest_image_Å": 17.3}}}, "notes_on_the_results": {"notes_with_values_in_HSE06_unless_they_name_another_method": ["Li_Zn–F_i(+2) is metastable: in r²SCAN the same atoms are 1.07 eV lower as another defect, which isn't counted and wasn't itself searched. There: One F lies on a 4-fold site of O, with 1 Li at 1.80 Å, 3 In at 2.29 to 2.32 Å and 4 O at 2.78 to 2.83 Å. One Li lies 0.76 Å from a 5-fold site of Zn, with 1 F at 1.80 Å and 3 O at 1.84 to 1.92 Å. One O lies between the sites, with 2 O at 1.40 to 1.52 Å and 1 Li at 1.84 Å.", "Li_Zn–F_i(0) is metastable: in r²SCAN the same atoms are 1.11 eV lower as another defect, which isn't counted and wasn't itself searched. There: One O lies between the sites, with 1 O at 1.46 Å, 1 Li at 1.80 Å and 1 In at 2.16 Å. One Li lies 0.35 Å from a 5-fold site of Zn, with 4 O at 1.80 to 2.15 Å and 1 F at 2.07 Å. One F lies 0.63 Å from a 4-fold site of O, with 1 Li at 2.07 Å, 3 In at 2.13 to 2.76 Å and 2 O at 2.20 to 2.60 Å.", "In r²SCAN, at some Fermi levels, the atoms of Li_Zn–F_i are lower as another defect of charge 0, which isn't counted. There: One O lies between the sites, with 1 O at 1.46 Å, 1 Li at 1.80 Å and 1 In at 2.16 Å. One Li lies 0.35 Å from a 5-fold site of Zn, with 4 O at 1.80 to 2.15 Å and 1 F at 2.07 Å. One F lies 0.63 Å from a 4-fold site of O, with 1 Li at 2.07 Å, 3 In at 2.13 to 2.76 Å and 2 O at 2.20 to 2.60 Å.", "F_i(+1) is metastable: in r²SCAN the same atoms are 1.12 eV lower as another defect, which isn't counted and wasn't itself searched. There: One F lies 0.48 Å from a 4-fold site of O, with 1 Ga at 1.89 Å, 2 Zn at 2.05 to 2.41 Å and 1 O at 2.33 Å. One O lies 0.90 Å from a 4-fold site of O, with 1 O at 1.45 Å, 1 Ga at 1.86 Å and 1 Zn at 1.99 Å. Those two atoms are 2.33 Å apart. Of the host's other atoms, these have drawn apart: Ga–O from 1.89 to 2.67 Å.", "In r²SCAN, at some Fermi levels, the atoms of F_i are lower as another defect of charge +1, which isn't counted. There: One F lies 0.48 Å from a 4-fold site of O, with 1 Ga at 1.89 Å, 2 Zn at 2.05 to 2.41 Å and 1 O at 2.33 Å. One O lies 0.90 Å from a 4-fold site of O, with 1 O at 1.45 Å, 1 Ga at 1.86 Å and 1 Zn at 1.99 Å. Those two atoms are 2.33 Å apart. Of the host's other atoms, these have drawn apart: Ga–O from 1.89 to 2.67 Å."]}, "run_times": ["search of many r²SCAN relaxations, four at a time, in the small cell, 10 runs (84 to 85 atoms): 840 to 4,750 s each on 16 vCPUs (AMD EPYC).", "r²SCAN relaxation, in the main cell, 44 runs: 83 to 633 s each on 8 vCPUs (AMD EPYC, Intel Xeon).", "HSE06 band edges, in the primitive cell (14 atoms): 20 s on 32 vCPUs (AMD EPYC).", "r²SCAN band edges, in the primitive cell, 2 runs (14 atoms): 8 to 75 s each on 32 vCPUs (AMD EPYC).", "HSE06 relaxation, in the main cell, 36 runs: 7 to 35 s each on one H100.", "r²SCAN relaxation, in the large cell: 64 s on 32 vCPUs (AMD EPYC).", "r²SCAN relaxation, in the large cell, 5 runs: 8 to 14 s each on one H100.", "PBE0 relaxation, in the main cell, 6 runs: 7 to 12 s each on one H100.", "PBE0 band edges, in the primitive cell (14 atoms): 19 s on 32 vCPUs (AMD EPYC)."]}